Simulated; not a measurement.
{"formula": "Pb2GdSbO6", "space_group": "C2/m", "property": "effective masses", "method": {"name": "r²SCAN without spin–orbit coupling or phonons, as the bare bands' conductivity masses, averaged over each edge's carriers at 300 K", "program": "The DFT code and BoltzTraP2 26.3.1", "known_error": "We have no test on magnets, whose masses depend strongly on the functional."}, "notes": ["A carrier's mass is the harmonic mean over directions.", "The distance to the next band is the least at one k-point, among the states within 0.1 eV of the edge.", "A density-of-states mass is that of one band with both spins which would hold as many carriers.", "Spin–orbit coupling on its heavy atoms can change the masses markedly.", "The moments are held in their order, which a real crystal may have lost at 300 K. Another order, even of nearly the same energy, can halve or double a heavy mass.", "Coordinates of k are in the reciprocal axes of the conventional cell.", "The remaining notes are on the crystal's structure and ground state.", "The gap in r²SCAN is typically 20 to 30% too narrow, by our tests.", "With spin–orbit coupling a gap in r²SCAN is usually too narrow, so it needn't be nearer the real one than the gap without.", "r²SCAN can choose the wrong magnetic order, or give one to a crystal that really has none."], "caution": "The crystal's structure or ground state is in some doubt; see the notes after the results.", "values": {"electron_mass_mₑ": 0.39, "electron_masses_by_direction_mₑ": {"normal to the bc plane": 0.26, "along b": 0.43, "along c": 0.69}, "electron_density_of_states_mass_mₑ": 0.33, "effective_density_of_conduction_states_at_300_K_per_cm3": 4.6e+18, "conduction_bottom_at": "zone-boundary point k = (1, 0, 0)", "distance_to_the_next_conduction_band_of_its_spin_eV": 1.14, "distance_to_the_conduction_bottom_of_the_other_spin_eV": 0.03, "hole_mass_mₑ": 1.5, "hole_masses_by_direction_mₑ": {"along b": 1.1, "at 6° from a": 1.5, "at 6° from the normal to the ab plane": 3.2}, "hole_density_of_states_mass_mₑ": 2.5, "effective_density_of_valence_states_at_300_K_per_cm3": 9.7e+19, "valence_top_at": "zone-boundary point k = (0.5, 0.5, −0.5)", "distance_to_the_next_valence_band_of_its_spin_eV": 0.21, "distance_to_the_valence_top_of_the_other_spin_eV": 0.0}, "structure": {"cell": {"a": 10.056, "b": 5.879, "c": 6.018, "beta": 124.6}, "sites": [["Pb", "4i", 0.244, 0, 0.7166], ["Gd", "2a", 0, 0, 0], ["Sb", "2d", 0, 0.5, 0.5], ["O", "4i", 0.2699, 0, 0.194], ["O", "8j", 0.052, 0.2613, 0.3229]], "relaxed_in": "r²SCAN", "starting_structure": "a calculated one, made by putting other elements into a structure from the Materials Project or the Crystallography Open Database and relaxing it with the learned potential PET-OMat"}, "ground_state": {"method": "r²SCAN", "program": "dft", "energy_above_hull_meV_per_atom": 40, "magnetic_order": "ferromagnetic", "kind_of_order_is_decided_in_this_method": false}, "notes_on_the_results": {"notes": ["The remaining notes are on the crystal's structure and ground state.", "Another structure of this formula, one built by analogy with a form of Pb₂TmSbO₆, in space group C2/c, lies 12 meV per atom below the crystal.", "The magnetic order is undecided, since the lowest states are too close to rank with confidence."]}, "run_times": {"this_property": ["r²SCAN single point with band energies, 5 runs (10 atoms, 288 k-points, spin-polarised): from 15 s (bands at 100 k-points) to 36 s (bands at 320 k-points) on 16 vCPUs (Intel Xeon), summing to 2.4 min.", "BoltzTraP2, band interpolation and Boltzmann transport (10 atoms, 6 bands, 596 irreducible k-points): 14 s on 4 vCPUs (AMD EPYC).", "Together these used 39 vCPU-minutes."]}}